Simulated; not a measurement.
{"formula": "WMo3S8", "space_group": "P-6m2", "property": "Bader charges", "method": {"name": "r²SCAN+rVV10, with Bader's analysis of the density", "program": "our DFT code", "known_error": "In our tests on over 100 crystals, our DFT code's and VASP's mean charges of an element differed by 0.01 e in the median, and by about 0.3 e at most, in perchlorates, where our DFT code's match a calculation with all the electrons."}, "notes": ["Sites are numbered by element in the order of the structure's list, and are given only where an element's atoms differ by 0.05 e or more.", "A Bader charge is not an oxidation state: in a salt it's usually smaller, and in an alloy it also counts how the atoms share the space.", "Our own script averages the atoms' charges, and gives any maximum of the density on a bond between two like atoms of a non-metal or metalloid to those atoms.", "The values leave out spin–orbit coupling."], "caution": "The crystal's structure or ground state is in some doubt; see the notes after the results.", "values": {"mean_charges_e": {"W": 1.46, "Mo": 1.31, "S": -0.67}, "charges_of_unlike_sites_e": {"S1": -0.66, "S2": -0.66, "S3": -0.73, "S4": -0.66}, "mean_basin_volumes_Å3": {"W": 12.7, "Mo": 12.4, "S": 20.9}}, "structure": {"cell": {"a": 3.172, "c": 24.897}, "sites": [["W", "1a", 0, 0, 0], ["Mo", "1b", 0, 0, 0.5], ["Mo", "2h", "1/3", "2/3", 0.2503], ["S", "2g", 0, 0, 0.1878], ["S", "2g", 0, 0, 0.3128], ["S", "2h", "1/3", "2/3", 0.0627], ["S", "2h", "1/3", "2/3", 0.4375]], "relaxed_in": "r²SCAN+rVV10", "starting_structure": "a calculated one from the Alexandria database"}, "ground_state": {"method": "r²SCAN+rVV10", "program": "our DFT code", "energy_above_hull_meV_per_atom": 0, "magnetic_order": "none"}, "notes_on_the_results": {"notes": ["The remaining notes are on the crystal's structure and ground state.", "The crystal's relaxation began in space group P3m1 with 12 atoms in the primitive cell, and ended within 0.03 Å of the higher symmetry of space group P-6m2.", "At its size, the gap in r²SCAN+rVV10 is typically 20 to 40% too narrow, by our tests, and can be under half the real one."]}, "run_times": {"this_property": ["Our DFT code, r²SCAN+rVV10 single point with Bader charges (12 atoms, 288 k-points): 26 s on 4 vCPUs (Intel Xeon)."]}}